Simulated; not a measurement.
{"formula": "CaSiF6", "space_group": "R-3", "property": "refractive index and optical absorption", "method": {"name": "r²SCAN by independent particles, moved to HSE06's gap, without excitons, local fields, phonons or spin–orbit coupling", "program": "dft", "known_error": "In our tests on 54 crystals with direct gaps over 1.2 eV, it missed the refractive index measured below the gap by 3% on average, while Abbe numbers were about a quarter too high, and absorption near the edge was often only half the measured."}, "notes": ["The onsets rest on HSE06's gap, which is too narrow in such halides, and leave out excitons, which lower a real edge and so take back part of that error. In our tests on five, that gap lay from 1.5 eV under the measured edge of absorption to 0.3 above it.", "The remaining notes are on the crystal's structure and ground state.", "The gap of a halide in r²SCAN is typically 25 to 35% too narrow, by our tests."], "values": {"refractive_index_at_long_wavelengths": 1.36, "electronic_permittivity": 1.86, "refractive_index_at_589_nm": 1.37, "birefringence_at_long_wavelengths": 0.001, "birefringence_at_589_nm": 0.001, "abbe_number": 130, "onset_of_direct_absorption_at_1_per_μm_eV": 10.73, "onset_above_band_gap_eV": 0.57, "onset_of_direct_absorption_at_10_per_μm_eV": 11.17, "direct_absorption_at_589_nm_per_μm": 0, "efficiency_of_an_ideal_solar_cell_0.5_μm_thick_by_direct_absorption_percent": 0.0}, "structure": {"cell": {"a": 5.217, "c": 13.742}, "sites": [["Ca", "3a", 0, 0, 0], ["Si", "3b", 0, 0, 0.5], ["F", "18f", 0.0322, 0.2793, 0.5712]], "relaxed_in": "r²SCAN", "starting_structure": "a guess, made by putting other elements into another crystal's structure, and relaxing or resizing it with learned potentials"}, "ground_state": {"method": "r²SCAN", "program": "dft", "energy_above_hull_meV_per_atom": 0, "magnetic_order": "none"}, "notes_on_the_results": {"notes": ["Every transition is moved up by 1.42 eV, which makes the least direct gap 10.20 eV, as in HSE06. The band gap in HSE06 is 10.16 eV, and without phonons nothing is absorbed between the two.", "The transition across r²SCAN's least direct gap, at Γ, is forbidden or nearly so: its Kane energy 2|p|²/m is under 0.01 eV. The first transition at that point whose mean Kane energy is 1 eV or more lies 0.54 eV higher.", "Direct absorption that is under 1 per μm, but can still matter in a thick piece, begins at the least direct gap of 10.20 eV.", "The polarisations' onsets lie close together: their spread, from where one reaches 1 per μm to where all do, is 0.02 eV.", "Up to 17 eV, the mean ε₂, smoothed by 0.1 eV, has 5 peaks, of which the lowest in energy and the most prominent are 1.0 at 11.8 eV, 1.7 at 12.5 eV, 1.8 at 13.4 eV and 1.9 at 15.5 eV."]}, "run_times": {"this_property": ["HSE06 single point (8 atoms, 4×4×4 k-mesh): 5 s on 16 vCPUs (AMD EPYC).", "r²SCAN single point with independent-particle optics, 2 runs (8 atoms, 162 k-points): 7 s (1 k-point for the optics, 27 empty bands) and 4.1 min (36 empty bands, k·p interpolation between the k-points) on 4 vCPUs (AMD EPYC).", "Together these used 18 vCPU-minutes."]}}